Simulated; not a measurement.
{"formula": "Sr3IrO6", "space_group": "P2_1/c", "property": "infrared spectrum", "method": {"name": "r²SCAN, from the harmonic vibrations at Γ and the Born charges, with those charges from Berry phases, and with the electronic permittivity in HSE06", "program": "dft", "known_error": "In our tests of r²SCAN on 200 measured infrared and Raman lines of 41 crystals, half of the frequencies were within 1.6% and nine in ten within 7%, soft ones worst, but no intensity was compared with a measurement; none of those tests was on a magnet."}, "notes": ["In our tests HSE06's electronic permittivity was 5% below the measured one in MnO, and 7 to 25% below PBEsol+U's in four oxides.", "By symmetry, the optical modes are 12Ag + 12Bg, seen in Raman spectra alone; and 17Au + 16Bu, seen in infrared spectra alone.", "Only a few kinds of bond are examined in naming a mode's motion, so it may also stretch others.", "The lines are at their harmonic, transverse frequencies. Stability away from Γ wasn't calculated. Intensities are areas, averaged over directions and for a mole of the formula as it's written. A relative one has the largest as 100, and is null where symmetry forbids the line. Brackets give the direction of the field that is absorbed. Only the main shares of the kinetic energy are given.", "The values leave out spin–orbit coupling.", "The remaining notes are on the crystal's structure and ground state.", "With spin–orbit coupling a gap in r²SCAN is usually too narrow, so it needn't be nearer the real one than the gap without.", "The magnetic orders were compared without spin–orbit coupling, which is strong on Ir, and can change which is lowest.", "r²SCAN can choose the wrong magnetic order, or give one to a crystal that really has none."], "caution": "Some of these results are doubtful; see the notes after them.", "structure": {"cell": {"a": 5.817, "b": 6.055, "c": 10.133, "beta": 124.63}, "sites": [["Sr", "2a", 0, 0, 0], ["Sr", "4e", 0.263, 0.0536, 0.7477], ["Ir", "2d", 0.5, 0, 0.5], ["O", "4e", 0.1819, 0.0416, 0.2812], ["O", "4e", 0.2764, 0.6765, 0.0455], ["O", "4e", 0.3919, 0.2355, 0.0608]], "relaxed_in": "r²SCAN", "starting_structure": "a calculated one from the Open Quantum Materials Database"}, "values": {"infrared_active_lines": 33, "strongest_line_cm-1": 563, "its_intensity_km_per_mol": 1769, "total_intensity_km_per_mol": 9459, "highest_polar_longitudinal_frequency_cm-1": 708, "lines": [{"frequency_cm-1": 71, "symmetry": "Au (∥ b)", "relative_intensity": 0, "raman_active": false, "kinetic_energy": "Sr 46%, Ir 36%, O 17%"}, {"frequency_cm-1": 87, "symmetry": "Bu (⊥ b)", "relative_intensity": 4, "raman_active": false, "kinetic_energy": "Ir 47%, Sr 30%, O 23%", "motion": "shifts IrO₆ groups"}, {"frequency_cm-1": 91, "symmetry": "Ag", "relative_intensity": null, "raman_active": true, "kinetic_energy": "Sr 81%, O 19%"}, {"frequency_cm-1": 92, "symmetry": "Au (∥ b)", "relative_intensity": 0, "raman_active": false, "kinetic_energy": "Sr 75%, Ir 18%"}, {"frequency_cm-1": 99, "symmetry": "Bg", "relative_intensity": null, "raman_active": true, "kinetic_energy": "Sr 73%, O 27%"}, {"frequency_cm-1": 105, "symmetry": "Au (∥ b)", "relative_intensity": 0, "raman_active": false, "kinetic_energy": "Sr 55%, Ir 35%"}, {"frequency_cm-1": 106, "symmetry": "Bu (⊥ b)", "relative_intensity": 0, "raman_active": false, "kinetic_energy": "Sr 85%"}, {"frequency_cm-1": 112, "symmetry": "Ag", "relative_intensity": null, "raman_active": true, "kinetic_energy": "Sr 57%, O 43%"}, {"frequency_cm-1": 115, "symmetry": "Au (∥ b)", "relative_intensity": 0, "raman_active": false, "kinetic_energy": "Sr 70%, Ir 24%"}, {"frequency_cm-1": 121, "symmetry": "Bu (⊥ b)", "relative_intensity": 10, "raman_active": false, "kinetic_energy": "Sr 69%, Ir 22%"}, {"frequency_cm-1": 124, "symmetry": "Bg", "relative_intensity": null, "raman_active": true, "kinetic_energy": "Sr 83%, O 17%"}, {"frequency_cm-1": 124, "symmetry": "Ag", "relative_intensity": null, "raman_active": true, "kinetic_energy": "Sr 96%"}, {"frequency_cm-1": 142, "symmetry": "Bu (⊥ b)", "relative_intensity": 10, "raman_active": false, "kinetic_energy": "Sr 70%, Ir 19%"}, {"frequency_cm-1": 147, "symmetry": "Bg", "relative_intensity": null, "raman_active": true, "kinetic_energy": "Sr 91%"}, {"frequency_cm-1": 152, "symmetry": "Au (∥ b)", "relative_intensity": 8, "raman_active": false, "kinetic_energy": "Sr 70%, Ir 23%"}, {"frequency_cm-1": 159, "symmetry": "Au (∥ b)", "relative_intensity": 6, "raman_active": false, "kinetic_energy": "Sr 65%, Ir 20%, O 15%"}, {"frequency_cm-1": 162, "symmetry": "Bg", "relative_intensity": null, "raman_active": true, "kinetic_energy": "O 76%, Sr 24%", "motion": "turns IrO₆ groups"}, {"frequency_cm-1": 171, "symmetry": "Bu (⊥ b)", "relative_intensity": 13, "raman_active": false, "kinetic_energy": "Sr 73%, Ir 15%"}, {"frequency_cm-1": 177, "symmetry": "Ag", "relative_intensity": null, "raman_active": true, "kinetic_energy": "O 56%, Sr 44%"}, {"frequency_cm-1": 181, "symmetry": "Bu (⊥ b)", "relative_intensity": 12, "raman_active": false, "kinetic_energy": "Sr 79%"}, {"frequency_cm-1": 192, "symmetry": "Au (∥ b)", "relative_intensity": 9, "raman_active": false, "kinetic_energy": "Sr 73%, Ir 15%"}, {"frequency_cm-1": 194, "symmetry": "Ag", "relative_intensity": null, "raman_active": true, "kinetic_energy": "O 86%", "motion": "turns IrO₆ groups"}, {"frequency_cm-1": 196, "symmetry": "Bg", "relative_intensity": null, "raman_active": true, "kinetic_energy": "O 89%", "motion": "turns IrO₆ groups"}, {"frequency_cm-1": 197, "symmetry": "Au (∥ b)", "relative_intensity": 0, "raman_active": false, "kinetic_energy": "Sr 77%"}, {"frequency_cm-1": 204, "symmetry": "Bu (⊥ b)", "relative_intensity": 4, "raman_active": false, "kinetic_energy": "Sr 79%"}, {"frequency_cm-1": 233, "symmetry": "Bg", "relative_intensity": null, "raman_active": true, "kinetic_energy": "O 85%, Sr 15%", "motion": "turns IrO₆ groups"}, {"frequency_cm-1": 246, "symmetry": "Ag", "relative_intensity": null, "raman_active": true, "kinetic_energy": "O 94%", "motion": "turns IrO₆ groups"}, {"frequency_cm-1": 254, "symmetry": "Au (∥ b)", "relative_intensity": 0, "raman_active": false, "kinetic_energy": "O 89%", "motion": "bends IrO₆ groups"}, {"frequency_cm-1": 278, "symmetry": "Bu (⊥ b)", "relative_intensity": 2, "raman_active": false, "kinetic_energy": "O 91%", "motion": "bends IrO₆ groups"}, {"frequency_cm-1": 286, "symmetry": "Au (∥ b)", "relative_intensity": 0, "raman_active": false, "kinetic_energy": "O 95%", "motion": "bends IrO₆ groups"}, {"frequency_cm-1": 296, "symmetry": "Bu (⊥ b)", "relative_intensity": 3, "raman_active": false, "kinetic_energy": "O 87%", "motion": "bends IrO₆ groups"}, {"frequency_cm-1": 306, "symmetry": "Au (∥ b)", "relative_intensity": 0, "raman_active": false, "kinetic_energy": "O 89%", "motion": "bends IrO₆ groups"}, {"frequency_cm-1": 321, "symmetry": "Bu (⊥ b)", "relative_intensity": 2, "raman_active": false, "kinetic_energy": "O 82%", "motion": "bends IrO₆ groups"}, {"frequency_cm-1": 344, "symmetry": "Au (∥ b)", "relative_intensity": 40, "raman_active": false, "kinetic_energy": "O 76%, Ir 22%", "motion": "bends IrO₆ groups"}, {"frequency_cm-1": 351, "symmetry": "Bu (⊥ b)", "relative_intensity": 35, "raman_active": false, "kinetic_energy": "O 82%, Ir 16%", "motion": "bends IrO₆ groups"}, {"frequency_cm-1": 360, "symmetry": "Ag", "relative_intensity": null, "raman_active": true, "kinetic_energy": "O 99%", "motion": "bends IrO₆ groups"}, {"frequency_cm-1": 363, "symmetry": "Bu (⊥ b)", "relative_intensity": 52, "raman_active": false, "kinetic_energy": "O 78%, Ir 18%", "motion": "bends IrO₆ groups"}, {"frequency_cm-1": 374, "symmetry": "Bg", "relative_intensity": null, "raman_active": true, "kinetic_energy": "O 98%", "motion": "bends IrO₆ groups"}, {"frequency_cm-1": 383, "symmetry": "Au (∥ b)", "relative_intensity": 10, "raman_active": false, "kinetic_energy": "O 83%", "motion": "bends IrO₆ groups"}, {"frequency_cm-1": 391, "symmetry": "Ag", "relative_intensity": null, "raman_active": true, "kinetic_energy": "O 100%", "motion": "bends IrO₆ groups"}, {"frequency_cm-1": 395, "symmetry": "Bu (⊥ b)", "relative_intensity": 3, "raman_active": false, "kinetic_energy": "O 89%", "motion": "bends IrO₆ groups"}, {"frequency_cm-1": 400, "symmetry": "Bg", "relative_intensity": null, "raman_active": true, "kinetic_energy": "O 99%", "motion": "bends IrO₆ groups"}, {"frequency_cm-1": 400, "symmetry": "Ag", "relative_intensity": null, "raman_active": true, "kinetic_energy": "O 100%", "motion": "bends IrO₆ groups"}, {"frequency_cm-1": 410, "symmetry": "Au (∥ b)", "relative_intensity": 0, "raman_active": false, "kinetic_energy": "O 90%", "motion": "bends IrO₆ groups"}, {"frequency_cm-1": 422, "symmetry": "Bg", "relative_intensity": null, "raman_active": true, "kinetic_energy": "O 100%", "motion": "bends IrO₆ groups"}, {"frequency_cm-1": 544, "symmetry": "Ag", "relative_intensity": null, "raman_active": true, "kinetic_energy": "O 100%", "motion": "stretches Ir–O antisymmetrically"}, {"frequency_cm-1": 545, "symmetry": "Bu (⊥ b)", "relative_intensity": 46, "raman_active": false, "kinetic_energy": "O 93%", "motion": "stretches Ir–O antisymmetrically"}, {"frequency_cm-1": 550, "symmetry": "Au (∥ b)", "relative_intensity": 93, "raman_active": false, "kinetic_energy": "O 93%", "motion": "stretches Ir–O antisymmetrically"}, {"frequency_cm-1": 561, "symmetry": "Bg", "relative_intensity": null, "raman_active": true, "kinetic_energy": "O 100%", "motion": "stretches Ir–O antisymmetrically"}, {"frequency_cm-1": 563, "symmetry": "Bu (⊥ b)", "relative_intensity": 100, "raman_active": false, "kinetic_energy": "O 93%", "motion": "stretches Ir–O antisymmetrically"}, {"frequency_cm-1": 568, "symmetry": "Ag", "relative_intensity": null, "raman_active": true, "kinetic_energy": "O 100%", "motion": "stretches Ir–O antisymmetrically"}, {"frequency_cm-1": 579, "symmetry": "Au (∥ b)", "relative_intensity": 13, "raman_active": false, "kinetic_energy": "O 91%", "motion": "stretches Ir–O antisymmetrically"}, {"frequency_cm-1": 582, "symmetry": "Bu (⊥ b)", "relative_intensity": 56, "raman_active": false, "kinetic_energy": "O 92%", "motion": "stretches Ir–O antisymmetrically"}, {"frequency_cm-1": 607, "symmetry": "Au (∥ b)", "relative_intensity": 0, "raman_active": false, "kinetic_energy": "O 89%", "motion": "stretches Ir–O antisymmetrically"}, {"frequency_cm-1": 633, "symmetry": "Bg", "relative_intensity": null, "raman_active": true, "kinetic_energy": "O 99%", "motion": "stretches Ir–O antisymmetrically"}, {"frequency_cm-1": 709, "symmetry": "Bg", "relative_intensity": null, "raman_active": true, "kinetic_energy": "O 100%", "motion": "stretches Ir–O symmetrically"}, {"frequency_cm-1": 730, "symmetry": "Ag", "relative_intensity": null, "raman_active": true, "kinetic_energy": "O 100%", "motion": "stretches Ir–O symmetrically"}]}, "ground_state": {"method": "r²SCAN", "program": "dft", "energy_above_hull_meV_per_atom": 14, "magnetic_order": "antiferromagnetic"}, "notes_on_the_results": {"notes": ["The second strongest line, at 550 cm⁻¹, is 93% as strong as the strongest, so a small error could make them change places.", "The Born charges, as means over directions and each element's atoms, are 2.76 for Sr, 6.32 for Ir and −2.43 for O. A line's dipole needn't follow from the mean Born charges, since their principal values run from 2.23 to 3.47 for Sr and from −4.24 to −1.45 for O.", "The remaining notes are on the crystal's structure and ground state.", "The crystal lies 14 meV per atom above another structure of this formula, one built by analogy with a form of Sr₃WO₆, in space group P1.", "Without a U, the gap in r²SCAN of a compound with moments on an open d shell can be several times too narrow."]}, "run_times": {"this_property": ["r²SCAN finite-difference Γ-point phonons with their ground state (20 atoms, 72 k-points, spin-polarised): 12 min on 16 vCPUs (AMD EPYC).", "r²SCAN single point with Berry-phase polarisation, 31 runs (20 atoms, 210 k-points, spin-polarised): 29 to 59 s each on 16 vCPUs (AMD EPYC), summing to 26 min.", "HSE06 single point (20 atoms, 36 k-points, spin-polarised): 52 s on 16 vCPUs (AMD EPYC).", "HSE06 DFPT permittivity and Born charges with their ground state (20 atoms, 36 k-points, further k-points of its own for the field's response, spin-polarised): 12 min on 32 vCPUs (AMD EPYC).", "Together these used 17 vCPU-hours."]}}